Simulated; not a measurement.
{"formula": "CuAu4", "space_group": "I4/mmm", "property": "Mössbauer parameters", "of": {"nucleus": "197Au"}, "method": {"name": "r²SCAN", "program": "dft", "known_error": "Those of linear gold(I) were 11 to 38% too small, and those of square-planar gold(III) up to 1.9 mm/s off, most of all where the measured one is near zero."}, "notes": ["Spin–orbit coupling is left out, which can move the gradients at and beside Au. In our tests it moved some heavy elements' by next to nothing, and Bi's in Bi₂Se₃ by over half."], "caution": "Some of these results are doubtful; see the notes after them.", "values": {"sites": {"Au1": {"isomer_shift_mm_per_s": null, "quadrupole_splitting_mm_per_s": -0.05}, "Au2": {"isomer_shift_mm_per_s": null, "quadrupole_splitting_mm_per_s": 0.15, "Vzz_1e21_V_per_m2": 1.43, "asymmetry": 0, "Vzz_axis": "along c"}}}, "structure": {"cell": {"a": 2.933, "c": 18.982}, "sites": [["Cu", "2a", 0, 0, 0], ["Au", "4e", 0, 0, 0.1963], ["Au", "4e", 0, 0, 0.4121]], "relaxed_in": "r²SCAN", "starting_structure": "a calculated one from the Alexandria database"}, "ground_state": {"method": "r²SCAN", "program": "dft", "energy_above_hull_meV_per_atom": 1, "magnetic_order": "none"}, "notes_on_the_results": {"notes": ["The parameters are for atoms at rest. Velocities are for the γ ray of 77.3 keV. The splitting has the sign of eQVzz, for the ground level's tabulated quadrupole moment Q of +547 mb (Stone, IAEA, INDC(NDS)-0833, 2021). A site's number counts its element's sites in the structure's order.", "At Au1 the isomer shift comes out as −0.87 mm/s.", "At Au1, a coarser mesh of k-points changes the quadrupole splitting by 0.03 mm/s.", "So its gradient, in 10²¹ V/m², isn't given as a value: Vzz = −0.46 along c and η = 0.", "At Au2 the isomer shift comes out as +0.45 mm/s.", "By Löwdin's projections in the DFT code, Au1's d orbitals hold 9.78 electrons, and dxy + dx²−y² − (dxz + dyz)/2 − dz² is 0.00, with z along the axis of Vzz; Au2's d orbitals hold 9.77 electrons, and dxy + dx²−y² − (dxz + dyz)/2 − dz² is 0.00, with z along the axis of Vzz. These counts move charge from anions to cations, so they compare only between sites with like neighbours, and to about 0.03 electron. A positive imbalance makes Vzz more positive, but uneven p orbitals, which aren't counted, often outweigh it.", "The isomer shift is against a source in Pt, from the density at the nucleus by a straight line that is fitted to the measured shifts of 12 sites. It misses those by nearly a fifth of their range, so the shift isn't given as a value.", "The remaining notes are on the crystal's structure and ground state.", "Learned potentials relaxed some other structures of this formula and put them higher, and DFT didn't calculate them, so one may still be lower."]}, "run_times": {"this_property": ["r²SCAN single point with electric field gradients (5 atoms, 5,400 k-points): 37 s on 4 vCPUs (Intel Xeon).", "r²SCAN single point with electric field gradients on a coarser k-mesh as a check (5 atoms, 2,304 k-points): 6 s on 4 vCPUs (AMD EPYC).", "r²SCAN single point (5 atoms, 1,152 k-points): 11 s on 4 vCPUs (AMD EPYC).", "Together these used 3.6 vCPU-minutes."]}}